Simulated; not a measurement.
{"formula": "Pb3Mg3(TeO6)(PO4)2", "space_group": "P321", "property": "lattice thermal conductivity", "of": {"temperature_K": 300}, "method": {"name": "the phonons' Boltzmann equation by relaxation times, with three-phonon and isotope scattering, and wave-like tunnelling between branches, on forces from r²SCAN", "program": "The DFT code and phono3py 4.13, with our own scripts for the force constants", "known_error": "In our tests near 300 K, some in PBEsol, crystals that were too anharmonic for this method or had imaginary modes came out at 0.3 to 4 times the measured value."}, "notes": ["The vibrations are calculated without spin–orbit coupling, which can shift them with such heavy atoms.", "The remaining notes are on the crystal's structure and ground state.", "The gap in r²SCAN is typically 20 to 30% too narrow, by our tests.", "With spin–orbit coupling a gap in r²SCAN is usually too narrow, so it needn't be nearer the real one than the gap without."], "caution": "Some of these results are doubtful; see the notes after them.", "values": {"conductivity_W_per_m_K": null}, "structure": {"cell": {"a": 8.426, "c": 5.217}, "sites": [["Pb", "3e", 0.4026, 0, 0], ["Mg", "3f", 0.7493, 0, 0.5], ["P", "2d", "1/3", "2/3", 0.5472], ["Te", "1a", 0, 0, 0], ["O", "2d", "1/3", "2/3", 0.2542], ["O", "6g", 0.0878, 0.213, 0.2147], ["O", "6g", 0.1954, 0.7199, 0.6576]], "relaxed_in": "r²SCAN", "starting_structure": "a measured one from the Crystallography Open Database"}, "ground_state": {"method": "r²SCAN", "program": "dft", "energy_above_hull_meV_per_atom": 0, "magnetic_order": "none"}, "notes_on_the_results": {"notes": ["The conductivity isn't settled, since the fitted force constants give imaginary phonons, among them one of 2i cm⁻¹ at K (in the Brillouin zone of P321), moving the atoms mostly perpendicular to c, with 78% of its kinetic energy on Pb and 16% on O, which may be the fit's error or a real instability.", "With the imaginary modes simply left out, phono3py gives 0.81 W/(m K) at 300 K, as a mean over directions, with principal values from 0.76 to 0.93. That is by relaxation times and tunnelling, and without four-phonon scattering. It may be far off, and counts as no value. In our test in DFT, five real crystals with modes of up to 110i cm⁻¹ came out at 0.3 to 1.9 times their measured conductivities.", "In its harmonic spectrum, by frozen waves, a mode at Γ or on the zone's boundary is too soft, beside the calculation's noise, to be sure of its frequency or that it's real."]}, "run_times": {"this_property": ["Drawing of randomly displaced supercells: 2 s on 4 vCPUs (AMD EPYC).", "r²SCAN single point, 64 runs: from 7 s (69 atoms, 4 k-points) to 38 s (115 atoms, 2×2×2 k-mesh) on 16 vCPUs (AMD EPYC), summing to 16 min.", "r²SCAN single point, 2 runs (92 atoms, 2 k-points): 19 to 22 s each on 4 vCPUs (AMD EPYC).", "r²SCAN DFPT permittivity and Born charges with their ground state (23 atoms, 36 k-points, further k-points of its own for the field's response): 18 s on 16 vCPUs (AMD EPYC).", "phono3py, harmonic phonons, after a fit of force constants to given forces (23 atoms, 225 q-points): 1.9 min on 16 vCPUs (Intel Xeon).", "phono3py, phonon Boltzmann transport by relaxation times with three-phonon scattering, after a fit of force constants to given forces (23 atoms, 225 q-points): 2.5 min on 16 vCPUs (Intel Xeon).", "Together these used 5.5 vCPU-hours."]}}